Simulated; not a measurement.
{"formula": "BaAgCuS2", "space_group": "Cmme", "property": "electric field gradients and quadrupole couplings", "method": {"name": "r²SCAN", "program": "dft", "known_error": "In our tests on 74 crystals, 83 quadrupole couplings of various elements lay typically 10% from the measured ones, and within 25% four times in five, though small ones can be far off."}, "notes": ["The gradients are for atoms at rest. Vzz is the tensor's principal value of largest size. A coupling is the size of eQVzz/h, for the isotope's tabulated quadrupole moment Q (Stone, IAEA, INDC(NDS)-0833, 2021).", "The remaining notes are on the crystal's structure and ground state.", "r²SCAN puts Cu's and Ag's filled d levels too high, so such a compound's gap is typically 0.6 to 1.1 eV too narrow, and can close."], "values": {"sites": {"Ag": {"Vzz_1e21_V_per_m2": 1.48, "asymmetry": 0.78}, "Ba": {"Vzz_1e21_V_per_m2": 4.59, "asymmetry": 0.14, "isotope": "137Ba", "quadrupole_coupling_size_MHz": 26.2, "highest_NQR_line_MHz": 13.1}, "Cu": {"Vzz_1e21_V_per_m2": -8.99, "asymmetry": 0.33, "Vzz_axis": "towards a neighbouring S", "isotope": "63Cu", "quadrupole_coupling_size_MHz": 47.8, "highest_NQR_line_MHz": 24.3}, "S": {"Vzz_1e21_V_per_m2": 3.74, "asymmetry": 0.47, "isotope": "33S", "quadrupole_coupling_size_MHz": 6.27, "highest_NQR_line_MHz": 3.25}}}, "structure": {"cell": {"a": 5.902, "b": 13.689, "c": 5.451}, "sites": [["Ag", "4a", 0.25, 0, 0], ["Ba", "4g", 0, 0.25, 0.2448], ["Cu", "4d", 0, 0, 0.5], ["S", "8m", 0, 0.1258, 0.741]], "relaxed_in": "r²SCAN", "starting_structure": "a calculated one from the Alexandria database"}, "ground_state": {"method": "r²SCAN", "program": "dft", "energy_above_hull_meV_per_atom": 37, "magnetic_order": "none"}, "notes_on_the_results": {"notes": ["By Löwdin's projections, Cu's d orbitals hold 9.77 electrons, and dxy + dx²−y² − (dxz + dyz)/2 − dz² is +0.16, with z along the axis of Vzz. These counts move charge from anions to cations, so they compare only between sites with like neighbours, and to about 0.03 electron. A positive imbalance makes Vzz more positive, but uneven p orbitals, which aren't counted, often outweigh it."]}, "run_times": {"this_property": ["r²SCAN single point with electric field gradients (10 atoms, 160 k-points): 15 s on 4 vCPUs (AMD EPYC).", "r²SCAN single point (10 atoms, 160 k-points): 16 s on 4 vCPUs (AMD EPYC).", "Together these used 2.1 vCPU-minutes."]}}